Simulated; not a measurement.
{"material": "amorphous SiO₂/largely crystalline HfO₂ with an oxide layer of 75% La and 25% Sm", "family": "dipole layers between amorphous silica and largely crystalline hafnia", "design": {"dopant": "La", "codopant": "Sm", "share": 25}, "added_cations_1e14_per_cm2": {"La": 5.44, "Sm": 1.81}, "method": "Learned potentials made this structure. NEP89 quenched the two films, and PET-MAD relaxed them, and then, with every mass set to 25 u, melted the middle of the stack at 5000 K, held it at 3200 K for 4.5 ps, cooled it to 1400 K in 9 ps and then to 100 K, and relaxed it. r²SCAN in our DFT code at 500 eV (PAW, Γ point, dipole correction) then relaxed it for up to 12 steps, towards 0.12 eV/Å. Atoms tagged 0 stayed where the potentials put them, and those tagged 2 moved as one body. The undoped stacks' and crystalline oxides' values were calculated beforehand in our DFT code, with the same PAW files. A threshold shift is the vacuum step of a blank, which is the same stack with a layer of HfO₂, less this stack's. The learned potential is poor for open 4f shells, so it melted Y in place of Sm, and only the DFT relaxation tells the two apart. There Sm is trivalent, with its 4f electrons held in the core, so their levels are left out of the gap.", "check_against_measurements": "This method missed its check: for six elements, differences between mean shifts were 0.32 V off, where 0.25 was allowed and predicting no change gives 0.44. That supports a large change's direction, and not its size. The other quantities are unchecked. No measured shift was compared for Sm.", "limits": "There is no silicon channel, gate metal or fixed charge, and the layer was put at the interface by hand. The potentials have no explicit long-range electrostatics. PET-MAD's energies favour large dipoles more than r²SCAN's do, so it probably exaggerates differences between layers. The slab's free faces can set its gap. The melt's height is fixed by an assumed volume for each oxide, which the added thickness mostly repeats.", "note": "This is one small glass. Its step scatters from glass to glass by 0.6 to 1.2 V, depending on the layer, so only the mean of many is a prediction. A state's shares are as our DFT code divides it among the atoms, and another division would give other shares.", "caution": "Some of these results are doubtful; see the notes after them.", "zero_of_the_shifts": "The blank only adds HfO₂ to HfO₂, which should shift nothing, yet its vacuum step lies 0.26 ± 0.05 V from that of the stack with no layer, for an unknown cause. So the zero of these shifts is unsure by about that much, and those from the blank were mostly more negative than the measured ones.", "threshold_shift_of_all_cells_V": {"mean": -0.629, "standard_error": 0.072, "cells": 127, "mean_from_the_stack_with_no_layer": -0.373}, "r2SCAN": {"vacuum_step_hafnia_less_silica_eV": -0.135, "slab_gap_eV": 4.033, "highest_filled_state_shares": {"Si": 0.0, "O": 0.94, "Hf": 0.03, "La": 0.03, "Sm": 0.0}, "lowest_empty_state_shares": {"Si": 0.09, "O": 0.47, "Hf": 0.02, "La": 0.37, "Sm": 0.06}, "threshold_shift_V": -1.338, "largest_force_left_eV_per_angstrom": 0.325, "dopants": {"La": {"effective_coordination_number": 4.81, "oxygen_bond_angstrom": 2.379, "share_of_its_oxygens_on_Si": 0.3, "share_of_its_oxygens_on_Hf": 0.78}, "Sm": {"effective_coordination_number": 5.39, "oxygen_bond_angstrom": 2.347, "share_of_its_oxygens_on_Si": 0.08, "share_of_its_oxygens_on_Hf": 1.0}}, "Si_O_Si_bridges": 43, "oxygens_on_one_Si": 10, "O_O_bonds": 0}, "structure_from_the_learned_potentials": {"cell_angstrom": [10.5, 10.5, 29.0], "elements": "Si Si O O O O O Si O O Si O O O Si O O O Si O O Si Si O O O O Si O O O O Si O Si O Si O Si O O O O O Si O Si Si Si O O Si Si O O O O O O Si O O O O O Si O Si Si O Si O O O O Hf O Hf Hf Hf O O O O O O Hf Hf Hf O O O Hf Hf Hf O O O O O Hf O O O O Hf Hf O O Hf O Hf O O O Hf Hf O O O Hf Hf O O Hf O Hf Hf O Hf O Hf O O O O O O O O O O O O O O O La O O La La O Sm La O La O La O O O Sm O", "tags": "00011101010000001100100100011011000111101101111110000000010110110001011022212212211211211212211211212222111122221212121212111122212211111111222211111111111111111111", "positions_angstrom": [[7.484, 8.54, 6.025], [7.099, 0.85, 6.013], [1.597, 6.34, 5.682], [5.353, 10.354, 11.596], [5.433, 4.136, 12.107], [8.466, 10.138, 11.638], [4.735, 9.194, 8.691], [1.806, 9.043, 11.507], [6.748, 2.186, 5.147], [10.028, 1.774, 11.058], [2.865, 2.581, 6.15], [6.34, 3.605, 7.257], [8.898, 7.745, 6.071], [1.711, 3.65, 5.713], [1.023, 4.974, 6.324], [5.766, 0.5, 6.913], [2.411, 5.228, 12.561], [8.055, 3.72, 12.762], [5.43, 6.338, 5.788], [4.28, 2.982, 5.51], [6.645, 2.191, 11.045], [6.027, 9.98, 8.163], [9.657, 0.68, 7.843], [10.122, 4.347, 9.762], [5.428, 6.012, 7.403], [2.886, 7.628, 7.639], [1.308, 4.886, 7.926], [5.155, 5.008, 10.682], [1.112, 6.245, 10.375], [9.919, 5.189, 6.132], [6.599, 0.261, 9.427], [10.27, 5.468, 12.689], [6.574, 5.019, 8.04], [10.076, 2.051, 8.638], [5.82, 3.424, 5.716], [1.79, 2.748, 10.059], [5.662, 1.023, 10.53], [1.889, 4.18, 15.33], [1.165, 6.092, 12.024], [6.456, 7.503, 5.359], [4.268, 1.633, 9.922], [7.825, 6.399, 12.285], [7.07, 8.876, 7.573], [1.49, 7.672, 12.353], [6.601, 2.993, 12.462], [6.431, 4.909, 9.636], [8.643, 5.295, 13.087], [2.216, 0.147, 14.141], [9.662, 0.156, 10.743], [3.097, 2.569, 7.749], [2.08, 8.963, 5.553], [1.762, 10.338, 6.384], [2.645, 7.499, 6.035], [8.332, 1.097, 7.033], [2.472, 10.2, 7.827], [7.482, 9.965, 5.213], [10.321, 6.966, 8.083], [2.655, 8.802, 10.12], [4.007, 6.961, 5.345], [0.426, 5.648, 9.064], [2.473, 10.02, 12.627], [2.395, 1.121, 5.629], [9.397, 10.245, 9.142], [3.949, 4.22, 9.861], [0.201, 0.15, 6.713], [9.241, 6.435, 6.962], [7.943, 5.784, 7.653], [0.151, 2.79, 9.914], [3.154, 8.936, 8.561], [0.469, 9.78, 11.066], [3.276, 2.817, 9.355], [5.884, 4.93, 5.061], [5.586, 4.287, 21.923], [5.588, 7.787, 21.916], [8.114, 0.794, 22.117], [0.308, 9.308, 16.809], [8.111, 7.792, 22.114], [4.329, 0.787, 23.5], [0.332, 0.608, 19.701], [9.579, 4.29, 23.512], [2.859, 7.784, 22.107], [1.152, 1.381, 14.014], [1.779, 8.177, 17.77], [0.339, 0.8, 21.919], [6.782, 3.099, 19.541], [6.179, 6.959, 15.499], [4.331, 4.285, 23.506], [7.962, 10.194, 18.687], [5.578, 1.473, 16.444], [5.619, 2.539, 23.88], [1.778, 9.649, 15.352], [0.335, 4.287, 21.929], [9.58, 7.79, 23.501], [6.085, 7.864, 19.631], [6.622, 5.083, 16.102], [3.18, 2.533, 23.935], [9.592, 2.884, 16.416], [6.593, 6.066, 20.211], [0.371, 9.542, 23.863], [4.193, 7.858, 19.126], [1.748, 9.538, 22.396], [0.337, 7.786, 21.918], [2.863, 0.79, 22.11], [3.181, 9.535, 23.921], [8.067, 5.027, 17.463], [8.294, 3.019, 18.052], [5.423, 4.424, 19.648], [6.974, 8.521, 17.907], [8.43, 6.045, 23.934], [9.583, 0.791, 23.504], [5.59, 0.797, 21.921], [1.744, 2.537, 22.409], [9.052, 1.404, 19.33], [5.619, 9.538, 23.868], [6.874, 8.858, 13.432], [6.996, 6.04, 22.406], [1.25, 4.249, 19.641], [8.111, 4.29, 22.126], [1.506, 2.287, 20.177], [3.181, 6.04, 23.932], [2.275, 7.868, 19.601], [6.998, 9.542, 22.404], [4.557, 0.252, 17.737], [6.2, 1.91, 13.601], [5.388, 10.24, 13.636], [9.232, 10.287, 15.899], [4.328, 7.785, 23.496], [1.743, 6.034, 22.408], [8.432, 9.541, 23.932], [3.403, 4.755, 16.624], [0.37, 6.042, 23.88], [6.995, 2.541, 22.411], [4.233, 8.732, 14.177], [3.6, 3.67, 19.478], [9.836, 9.48, 18.703], [1.71, 6.101, 20.311], [10.004, 4.021, 18.853], [7.173, 1.147, 17.663], [6.975, 9.544, 20.287], [3.328, 6.602, 15.854], [8.432, 2.54, 23.939], [5.619, 6.039, 23.872], [0.371, 2.537, 23.883], [2.86, 4.286, 22.123], [1.759, 9.642, 20.292], [4.995, 6.514, 11.188], [3.694, 0.862, 14.455], [2.912, 3.204, 13.731], [5.251, 5.162, 17.718], [6.16, 10.276, 15.512], [9.318, 1.707, 14.669], [3.98, 8.65, 16.515], [8.452, 5.324, 14.713], [7.726, 8.484, 15.527], [7.094, 8.306, 11.291], [6.863, 3.052, 16.25], [4.465, 6.531, 13.668], [1.812, 4.972, 17.875], [10.314, 5.254, 16.514], [4.778, 4.532, 14.956], [9.787, 7.685, 16.248], [3.936, 2.678, 16.821], [3.175, 1.632, 18.58], [1.289, 0.629, 17.955]]}, "structure_after_r2SCAN": {"cell_angstrom": [10.5, 10.5, 29.0], "elements": "Si Si O O O O O Si O O Si O O O Si O O O Si O O Si Si O O O O Si O O O O Si O Si O Si O Si O O O O O Si O Si Si Si O O Si Si O O O O O O Si O O O O O Si O Si Si O Si O O O O Hf O Hf Hf Hf O O O O O O Hf Hf Hf O O O Hf Hf Hf O O O O O Hf O O O O Hf Hf O O Hf O Hf O O O Hf Hf O O O Hf Hf O O Hf O Hf Hf O Hf O Hf O O O O O O O O O O O O O O O La O O La La O Sm La O La O La O O O Sm O", "tags": "00011101010000001100100100011011000111101101111110000000010110110001011022212212211211211212211211212222111122221212121212111122212211111111222211111111111111111111", "positions_angstrom": [[7.484, 8.54, 6.025], [7.099, 0.85, 6.013], [1.597, 6.34, 5.682], [5.327, 10.535, 11.442], [5.418, 4.269, 11.967], [8.364, 10.246, 11.618], [4.735, 9.194, 8.691], [1.78, 9.08, 11.462], [6.748, 2.186, 5.147], [10.11, 1.716, 11.048], [2.865, 2.581, 6.15], [6.34, 3.605, 7.257], [8.898, 7.745, 6.071], [1.711, 3.65, 5.713], [1.023, 4.974, 6.324], [5.766, 0.5, 6.913], [2.546, 5.287, 12.392], [8.063, 3.988, 12.69], [5.43, 6.338, 5.788], [4.28, 2.982, 5.51], [6.781, 2.309, 11.02], [6.027, 9.98, 8.163], [9.657, 0.68, 7.843], [10.174, 4.334, 9.787], [5.428, 6.012, 7.403], [2.886, 7.628, 7.639], [1.308, 4.886, 7.926], [5.111, 5.126, 10.572], [1.103, 6.334, 10.339], [9.919, 5.189, 6.132], [6.64, 0.35, 9.346], [10.402, 5.558, 12.698], [6.574, 5.019, 8.04], [10.076, 2.051, 8.638], [5.82, 3.424, 5.716], [1.83, 2.754, 10.033], [5.762, 1.198, 10.444], [2.057, 4.467, 15.23], [1.274, 6.149, 11.97], [6.456, 7.503, 5.359], [4.399, 1.852, 9.853], [8.177, 6.504, 11.653], [7.07, 8.876, 7.573], [1.671, 7.707, 12.361], [6.633, 3.215, 12.375], [6.433, 4.888, 9.614], [8.724, 5.562, 12.804], [2.274, 0.409, 13.886], [9.629, 0.13, 10.748], [3.097, 2.569, 7.749], [2.08, 8.963, 5.553], [1.762, 10.338, 6.384], [2.645, 7.499, 6.035], [8.332, 1.097, 7.033], [2.472, 10.2, 7.827], [7.482, 9.965, 5.213], [10.321, 6.966, 8.083], [2.616, 8.832, 10.082], [4.007, 6.961, 5.345], [0.429, 5.652, 9.071], [2.432, 10.216, 12.398], [2.395, 1.121, 5.629], [9.398, 10.232, 9.13], [3.884, 4.391, 9.741], [0.201, 0.15, 6.713], [9.241, 6.435, 6.962], [7.943, 5.784, 7.653], [0.193, 2.768, 9.915], [3.154, 8.936, 8.561], [0.307, 9.579, 11.098], [3.292, 2.926, 9.322], [5.884, 4.93, 5.061], [5.823, 4.836, 21.558], [5.826, 8.337, 21.552], [8.351, 1.343, 21.753], [0.519, 9.583, 16.648], [8.348, 8.341, 21.75], [4.567, 1.336, 23.136], [0.503, 1.101, 19.36], [9.817, 4.839, 23.148], [3.097, 8.333, 21.743], [1.289, 1.707, 13.749], [2.066, 8.618, 17.55], [0.576, 1.349, 21.554], [6.937, 3.586, 19.235], [6.141, 7.37, 15.397], [4.568, 4.834, 23.141], [8.236, 10.59, 18.111], [5.804, 1.828, 15.96], [5.857, 3.088, 23.516], [1.696, 9.979, 15.061], [0.572, 4.837, 21.565], [9.817, 8.34, 23.137], [6.351, 8.376, 19.343], [6.712, 5.479, 15.785], [3.417, 3.082, 23.57], [9.729, 3.257, 16.059], [6.859, 6.563, 19.867], [0.608, 10.091, 23.499], [4.429, 8.281, 18.922], [1.985, 10.087, 22.032], [0.575, 8.335, 21.554], [3.101, 1.34, 21.745], [3.418, 10.084, 23.557], [8.241, 5.436, 17.071], [8.408, 3.454, 17.71], [5.621, 4.944, 19.355], [7.144, 8.874, 17.545], [8.667, 6.595, 23.569], [9.82, 1.34, 23.139], [5.828, 1.347, 21.556], [1.981, 3.087, 22.044], [9.227, 1.817, 18.869], [5.856, 10.088, 23.503], [6.592, 8.68, 13.079], [7.233, 6.589, 22.041], [1.312, 4.743, 19.348], [8.348, 4.84, 21.762], [1.702, 2.819, 19.836], [3.418, 6.589, 23.567], [2.514, 8.38, 19.394], [7.236, 10.091, 22.04], [4.783, 0.573, 17.235], [6.128, 2.217, 13.542], [5.425, 10.335, 13.425], [9.237, 10.575, 16.064], [4.566, 8.334, 23.131], [1.98, 6.584, 22.044], [8.67, 10.09, 23.568], [3.538, 5.086, 16.549], [0.607, 6.591, 23.515], [7.233, 3.09, 22.046], [4.151, 9.024, 14.071], [3.798, 4.2, 18.921], [10.11, 9.859, 18.556], [1.925, 6.593, 19.984], [10.103, 4.439, 18.539], [7.25, 1.609, 17.35], [7.3, 10.064, 19.873], [3.38, 6.875, 15.677], [8.669, 3.089, 23.575], [5.856, 6.588, 23.508], [0.609, 3.086, 23.518], [3.097, 4.836, 21.759], [2.07, 10.23, 19.944], [5.022, 6.663, 10.983], [3.78, 1.042, 14.168], [3.19, 3.403, 13.737], [5.454, 5.625, 17.434], [6.521, 10.57, 15.069], [9.527, 1.862, 14.52], [4.293, 8.848, 16.409], [8.329, 6.013, 14.321], [7.937, 8.612, 15.17], [7.039, 8.328, 10.991], [7.032, 3.463, 15.895], [4.372, 6.855, 13.503], [1.867, 5.501, 17.612], [10.539, 5.597, 16.161], [4.924, 4.931, 14.734], [10.072, 7.976, 15.971], [4.158, 3.01, 16.382], [3.441, 1.955, 18.284], [1.461, 1.095, 17.627]]}, "notes_on_the_results": {"known_limit": "Where our DFT code holds a lanthanide's 4f shell in the core, it uses pslibrary's PAW files with an added f projector. That projector was set by agreement with VASP, so a repeat in VASP isn't wholly independent. "}, "run_times": ["melt and quench of 2 cells with the learned potential PET-MAD, 64 runs (164 atoms): 2,258 to 6,462 s each on 4 vCPUs (AMD EPYC, Intel Xeon).", "r²SCAN relaxation in our DFT code, 128 runs (164 atoms): 135 to 974 s each on 16 vCPUs (AMD EPYC, Intel Xeon).", "HSE06 single point in our DFT code, 4 runs (164 atoms): 419 to 680 s each on 16 vCPUs (AMD EPYC, Intel Xeon)."]}